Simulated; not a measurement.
{"formula": "SnS2", "space_group": "P-3m1", "property": "the cohesive energy", "method": {"name": "diffusion Monte Carlo on cohesion, starting from the crystal as relaxed in r²SCAN+rVV10", "program": "QMCPACK 4.4.0; Quantum ESPRESSO 7.5", "as_run": ["QMCPACK calculated the energy by diffusion Monte Carlo, with the nodes of LDA's orbitals, for the structure that r²SCAN+rVV10 relaxed, and moved no atom."], "by_quantity": ["cohesive energy: diffusion Monte Carlo"], "in_general": "Fixed-node diffusion Monte Carlo on LDA's orbitals with ccECP pseudopotentials, extrapolated from two supercells and two time steps, without vibrations or spin–orbit coupling. In our tests this set-up missed twelve simple crystals' measurements without zero-point energy (Goldzak et al., 2022) by 0.05 eV per atom on average and 0.12 at most. r²SCAN's average was 0.06. This set-up missed some compounds of Ti or later groups' metals by up to 0.8. Quantum ESPRESSO gives the crystal's orbitals and size corrections, and QMCPACK its energy. The free atoms are QMCPACK's on PySCF's orbitals, or PySCF's alone for H, Li, Be, Na and Mg. Our own scripts extrapolate the energies.", "caveats": ["In our tests, compounds of Ga, Ge, In, Sn, Pb and Bi, whose pseudopotentials have the outer d shell in the core, were bound from 0.5 eV too strongly to 1.2 too weakly for each such atom, so the cohesive energy of SnS₂ may be off by up to 0.40 eV per atom, beyond its error.", "Spin–orbit coupling, which is left out, lowers the free atoms by about 0.12 eV per atom, by measured or calculated levels, so the cohesive energy of SnS₂ is too high by up to about that much, here and in a functional alike.", "The error is that of the walks' statistics and of the extrapolation from two supercells to an endless crystal, with an allowance for the fixed nodes and the pseudopotentials. That allowance, 0.06 eV per atom, mostly cancels between two forms of one formula. But a run scatters by about 0.02, or about its statistical error where that is larger, and such scatter doesn't cancel."]}, "notes": ["QMCPACK calculated the energy by diffusion Monte Carlo, with the nodes of LDA's orbitals, for the structure that r²SCAN+rVV10 relaxed, and moved no atom.", "The error is that of the walks' statistics and of the extrapolation from two supercells to an endless crystal, with an allowance for the fixed nodes and the pseudopotentials. That allowance, 0.06 eV per atom, mostly cancels between two forms of one formula. But a run scatters by about 0.02, or about its statistical error where that is larger, and such scatter doesn't cancel. The statistical error is a chosen aim, which longer walks would lower."], "structure": {"cell": {"a": 3.661, "c": 5.965}, "sites": [["Sn", "1a", 0, 0, 0], ["S", "2d", "1/3", "2/3", 0.2455]], "relaxed_in": "r²SCAN+rVV10", "starting_structure": "a measured one from the Crystallography Open Database"}, "values": {"cohesive_energy_by_diffusion_Monte_Carlo_in_eV_per_atom": 3.62, "correction_by_diffusion_Monte_Carlo_to_the_cohesive_energy_in_eV_per_atom": null}, "notes_on_the_results": {"notes": ["Cohesive energy by diffusion Monte Carlo: 3.62 ± 0.07 eV per atom, from free atoms with the same pseudopotentials, without zero-point motion.", "r²SCAN+rVV10 itself gives 3.73 eV per atom. The difference, −0.11, doesn't count as a correction, since this set-up may have a larger error for such a compound.", "The walks were in supercells of 12 and 48 atoms at a time step of 0.025 Ha⁻¹, and in the smaller at 0.05 too. Their cohesive energies were first corrected in LDA, by +0.001 and −0.015 eV per atom for their k-points, and by −0.476 and −0.119 for their size, after Kwee, Zhang and Krakauer (2008). The extrapolation to an endless crystal then changes the larger's by −0.010, and that to no time step by +0.012. The walks' statistics alone give an error of 0.025. In our tests, compounds of Ga, Ge, In, Sn, Pb and Bi, whose pseudopotentials have the outer d shell in the core, were bound from 0.5 eV too strongly to 1.2 too weakly for each such atom, so the cohesive energy of SnS₂ may be off by up to 0.40 eV per atom, beyond its error. Spin–orbit coupling, which is left out, lowers the free atoms by about 0.12 eV per atom, by measured or calculated levels, so the cohesive energy of SnS₂ is too high by up to about that much, here and in a functional alike."], "on_the_method": {"uncertainty_of_the_calculation": {"cohesive energy": "0.07 eV per atom"}}}, "run_times": {"this_calculation": ["Quantum ESPRESSO, LDA ground states without and with the KZK finite-size correction (3 atoms, 144 k-points, 110 Ry cutoff): 12 s on 16 vCPUs (AMD EPYC)."]}}